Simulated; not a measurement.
{"formula": "Mg6Al7", "space_group": "R-3m", "property": "plasma frequency and Fermi velocity", "method": {"name": "r²SCAN", "program": "The DFT code and BoltzTraP2 26.3.1", "known_error": "In our tests on 28 metals, its plasma frequencies missed the measured ones by 13% in the median and were mostly too high, most of all in the magnets Fe and FeSn, at 1.7 and 2.6 times the measured."}, "notes": ["BoltzTraP2 interpolated the bands from 5538 irreducible k-points. The sums over the Fermi surface are at 300 K, without spin–orbit coupling. The plasma frequency is Drude's, unscreened. All electrons are taken to have one mean free path λ, which isn't calculated. Correlations that make electrons heavier are left out."], "structure": {"cell": {"a": 5.403, "c": 29.415}, "sites": [["Mg", "6c", 0, 0, 0.1656], ["Mg", "6c", 0, 0, 0.3488], ["Mg", "6c", 0, 0, 0.4515], ["Al", "3a", 0, 0, 0], ["Al", "18h", 0.1653, 0.8347, 0.7424]], "relaxed_in": "r²SCAN", "starting_structure": "a calculated one from the Alexandria database"}, "values": {"plasma_frequency_eV": 6.5, "rms_fermi_velocity_1e5_m_per_s": 9.18, "resistivity_times_mean_free_path_1e-16_ohm_m2": 11.4, "lowest_plasma_frequency_eV": 5.35, "highest_plasma_frequency_eV": 7.01, "resistivity_times_mean_free_path_along_best_axis_1e-16_ohm_m2": 10.1, "resistivity_times_mean_free_path_along_worst_axis_1e-16_ohm_m2": 15.0}, "ground_state": {"method": "r²SCAN", "program": "dft", "energy_above_hull_meV_per_atom": 4, "magnetic_order": "none"}, "notes_on_the_results": {"notes": ["The plasma frequency is 7.01 eV in the ab plane and 5.35 along c, with a root mean square of 6.50. On their own k-mesh, these sums have 0.37 states per eV and atom at the Fermi level.", "The resistivity times λ is 10.1 × 10⁻¹⁶ Ω m² in the ab plane and 15.0 along c, with a harmonic mean of 11.4."]}, "run_times": {"this_property": ["r²SCAN single point with band energies, 13 runs (13 atoms, 242 k-points): from 5 s (bands at 42 k-points) to 51 s (bands at 1,846 k-points) on 16 vCPUs, summing to 5.4 min.", "BoltzTraP2, band interpolation and Boltzmann transport, 5 runs (13 atoms, 9 bands): from 13 s (42 irreducible k-points) to 39 s (1,794 irreducible k-points) on 4 vCPUs (Intel Xeon), summing to 1.8 min.", "BoltzTraP2, band interpolation and Boltzmann transport (13 atoms, 9 bands, 5,538 irreducible k-points): 2.3 min on 32 vCPUs (AMD EPYC).", "Together these used 2.8 vCPU-hours."]}}